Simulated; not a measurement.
{"formula": "NaLiSe", "space_group": "Pnma", "property": "phonon spectrum", "method": {"name": "harmonic phonons by finite displacements in r²SCAN", "program": "The DFT code for the forces and phonopy 4.13 for the interpolation, with our own scripts for the force constants and sums", "known_error": "In our tests of r²SCAN on insulators without moments, the highest optical frequency at Γ, without any longitudinal shift, was typically 1.3% from the measured one (91 crystals) and the entropy at 298 K 1.2% (62), with nine in ten within about 6 and 4%, but one soft polar mode was 30% too low."}, "notes": ["The force constants are from frozen waves at 9 distinct wavevectors, on a superlattice that is at least 16 Å across.", "The LO–TO splitting is from Born charges and ε∞ found by perturbation theory with r²SCAN.", "The optical frequencies at Γ are without the shift of the longitudinal modes.", "The sums over the modes are given whether or not the crystal survives to each temperature, and leave out anharmonicity and thermal expansion.", "An instability between the calculated wavevectors could be missed, as could a weak one to a uniform strain.", "The Debye temperature is that of a Debye spectrum with the same mean frequency, and can lie far from the usual one, which rests on the sound waves.", "The dispersion's lines are in the reciprocal axes of the conventional cell, and run from Γ up to the wave that doubles the primitive cell. A point with * is interpolated, which is least sure for the lowest branches, and can make a real mode imaginary. At ζ = 0 the longitudinal modes have their shift for that direction.", "Wavevectors q are in the reciprocal axes of the conventional cell.", "The remaining notes are on the crystal's structure and ground state.", "The gap in r²SCAN is typically 20 to 30% too narrow, by our tests."], "values": {"has_imaginary_modes": false, "highest_frequency_cm-1": 386, "optical_frequencies_at_gamma_cm-1": [79, 90, 96, 104, 108, 116, 118, 124, 134, 138, 144, 144, 145, 147, 150, 151, 160, 160, 164, 182, 185, 273, 303, 308, 309, 315, 318, 325, 337, 344, 355, 361, 370], "highest_longitudinal_frequency_at_gamma_cm-1": 381, "frequencies_at_zone_boundary_cm-1": {"q = (1/2, 0, 0)": [55, 55, 59, 59, 88, 88, 103, 103, 104, 104, 135, 135, 144, 144, 145, 145, 147, 147, 150, 150, 166, 166, 197, 197, 310, 310, 310, 310, 320, 320, 330, 330, 340, 340, 386, 386], "q = (0, 0, 1/2)": [57, 57, 60, 60, 85, 85, 104, 104, 113, 113, 138, 138, 139, 139, 142, 142, 154, 154, 154, 154, 168, 168, 195, 195, 281, 281, 308, 308, 320, 320, 340, 340, 350, 350, 378, 378], "q = (1/2, 0, 1/2)": [73, 73, 74, 74, 84, 84, 92, 92, 119, 119, 122, 122, 141, 141, 144, 144, 153, 153, 156, 156, 165, 165, 185, 185, 288, 288, 312, 312, 320, 320, 340, 340, 353, 353, 380, 380], "q = (0, 1/2, 1/2)": [78, 78, 91, 91, 113, 113, 119, 119, 129, 129, 130, 130, 133, 133, 141, 141, 150, 150, 163, 163, 166, 166, 175, 175, 286, 286, 288, 288, 318, 318, 323, 323, 369, 369, 381, 381], "q = (1/2, 1/2, 0)": [86, 86, 86, 86, 111, 111, 111, 111, 137, 137, 137, 137, 139, 139, 139, 139, 152, 152, 152, 152, 165, 165, 165, 165, 288, 288, 288, 288, 321, 321, 321, 321, 378, 378, 378, 378], "q = (0, 1/2, 0)": [92, 92, 98, 98, 102, 102, 117, 117, 127, 127, 134, 134, 139, 139, 141, 141, 151, 151, 154, 154, 168, 168, 170, 170, 286, 286, 288, 288, 321, 321, 322, 322, 368, 368, 374, 374], "q = (1/2, 1/2, 1/2)": [93, 93, 93, 93, 102, 102, 102, 102, 129, 129, 129, 129, 139, 139, 139, 139, 155, 155, 155, 155, 170, 170, 170, 170, 289, 289, 289, 289, 321, 321, 321, 321, 381, 381, 381, 381]}, "dispersion_cm-1": {"(ζ, 0, 0)": {"ζ = 0": [0, 0, 0, 79, 90, 96, 104, 108, 116, 118, 124, 135, 144, 144, 144, 145, 147, 150, 151, 160, 164, 182, 185, 194, 303, 308, 309, 315, 317, 318, 325, 337, 344, 355, 361, 378], "ζ = 1/4*": [31, 32, 52, 74, 80, 95, 99, 102, 108, 127, 129, 138, 139, 143, 143, 146, 146, 149, 150, 158, 164, 172, 193, 196, 304, 307, 311, 316, 317, 320, 323, 338, 342, 343, 376, 383], "ζ = 1/2": [55, 55, 59, 59, 88, 88, 103, 103, 104, 104, 135, 135, 144, 144, 145, 145, 147, 147, 150, 150, 166, 166, 197, 197, 310, 310, 310, 310, 320, 320, 330, 330, 340, 340, 386, 386]}, "(0, ζ, 0)": {"ζ = 0": [0, 0, 0, 79, 90, 96, 104, 108, 116, 118, 124, 135, 138, 144, 144, 145, 147, 150, 160, 160, 164, 182, 185, 195, 273, 303, 308, 309, 315, 318, 337, 344, 355, 361, 370, 372], "ζ = 1/4*": [51, 59, 78, 93, 106, 107, 111, 118, 119, 125, 129, 131, 137, 139, 140, 141, 149, 152, 158, 160, 161, 173, 177, 186, 281, 291, 293, 301, 315, 316, 330, 333, 361, 367, 372, 373], "ζ = 1/2": [92, 92, 98, 98, 102, 102, 117, 117, 127, 127, 134, 134, 139, 139, 141, 141, 151, 151, 154, 154, 168, 168, 170, 170, 286, 286, 288, 288, 321, 321, 322, 322, 368, 368, 374, 374]}, "(0, 0, ζ)": {"ζ = 0": [0, 0, 0, 79, 90, 96, 107, 108, 116, 118, 124, 135, 138, 144, 144, 147, 150, 151, 160, 160, 164, 176, 185, 201, 273, 303, 308, 315, 318, 325, 328, 337, 344, 361, 370, 381], "ζ = 1/4*": [30, 31, 43, 82, 87, 92, 99, 108, 109, 127, 130, 135, 136, 143, 143, 144, 150, 155, 157, 160, 162, 174, 189, 200, 274, 298, 304, 314, 316, 323, 337, 338, 343, 356, 375, 380], "ζ = 1/2": [57, 57, 60, 60, 85, 85, 104, 104, 113, 113, 138, 138, 139, 139, 142, 142, 154, 154, 154, 154, 168, 168, 195, 195, 281, 281, 308, 308, 320, 320, 340, 340, 350, 350, 378, 378]}}, "density_of_states": {"bin_width_cm-1": 20, "percent_of_modes": [0, 0, 2, 4, 9, 9, 15, 15, 10, 3, 0, 0, 0, 0, 8, 7, 6, 2, 8, 1]}, "mean_frequency_cm-1": 196, "mean_frequency_by_element_cm-1": {"Na": 153, "Li": 318, "Se": 116}, "debye_temperature_of_the_mean_frequency_K": 375, "widest_gap_cm-1": 72, "branch_groups": [{"branches": 24, "range_cm-1": [0, 201], "kinetic_energy_percent": {"Se": 49, "Na": 48}}, {"branches": 12, "range_cm-1": [273, 386], "kinetic_energy_percent": {"Li": 94}}], "zero_point_energy_meV_per_atom": 36.4, "vibrational_free_energy_meV_per_atom": {"50 K": 36, "100 K": 33, "200 K": 16, "298 K": -11, "600 K": -137, "1000 K": -362}, "vibrational_entropy_J_per_K_mol_atoms": {"50 K": 2.8, "100 K": 9.9, "200 K": 22.2, "298 K": 30.9, "600 K": 47.5, "1000 K": 60.1}, "isochoric_heat_capacity_J_per_K_mol_atoms": {"50 K": 6.4, "100 K": 14.2, "200 K": 20.7, "298 K": 22.8, "600 K": 24.4, "1000 K": 24.7}, "isochoric_specific_heat_at_298_K_J_per_g_K": 0.629, "mean_on_site_force_constant_N_per_m": {"Na": 34, "Li": 43, "Se": 72}, "rms_displacement_along_one_axis_at_298_K_Å": {"Na": 0.137, "Li": 0.132, "Se": 0.103}, "rms_displacement_along_one_axis_at_0_K_Å": {"Na": 0.072, "Li": 0.091, "Se": 0.046}, "rms_displacement_by_axis_at_298_K_Å": {"Na": {"a": 0.134, "b": 0.136, "c": 0.14}, "Li": {"a": 0.137, "b": 0.128, "c": 0.132}, "Se": {"a": 0.103, "b": 0.099, "c": 0.108}}}, "structure": {"cell": {"a": 7.143, "b": 4.241, "c": 7.718}, "sites": [["Na", "4c", 0.0149, 0.25, 0.1833], ["Li", "4c", 0.1428, 0.25, 0.5715], ["Se", "4c", 0.2777, 0.25, 0.8926]], "relaxed_in": "r²SCAN", "starting_structure": "a calculated one from the Materials Project"}, "ground_state": {"method": "r²SCAN", "program": "dft", "energy_above_hull_meV_per_atom": 0, "magnetic_order": "none"}, "notes_on_the_results": {"notes": ["The zone's boundary is listed only where a wave doubles the cell. The softest mode there has 75% of its kinetic energy on Se and 20% on Na, and moves the atoms mostly along c."]}, "run_times": {"this_property": ["r²SCAN single point, 13 runs (12 atoms, 64 k-points): 13 to 21 s each on 4 vCPUs (AMD EPYC), summing to 4.0 min.", "r²SCAN single point, 56 runs: from 9 s (24 atoms, 32 k-points) to 25 s (48 atoms, 16 k-points) on 16 vCPUs (AMD EPYC), summing to 14 min.", "r²SCAN DFPT permittivity and Born charges with their ground state (12 atoms, 54 k-points, further k-points of its own for the field's response): 20 s on 16 vCPUs (AMD EPYC).", "phonopy, phonon spectrum and thermal properties from given force constants (12 atoms): 3 s on 4 vCPUs (AMD EPYC).", "phonopy, phonon density of states from given force constants (12 atoms): 2 s on 4 vCPUs (AMD EPYC).", "phonopy, phonon dispersion from given force constants (12 atoms): 2 s on 4 vCPUs (AMD EPYC).", "Together these used 4.0 vCPU-hours."]}}